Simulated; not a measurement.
{"formula": "SrAg6In4", "space_group": "P-6", "property": "Bader charges", "method": {"name": "r²SCAN, with Bader's analysis of the density", "program": "our DFT code", "known_error": "In our tests on over 100 crystals, our DFT code's and VASP's mean charges of an element differed by 0.01 e in the median, and by about 0.3 e at most, in perchlorates, where our DFT code's match a calculation with all the electrons."}, "notes": ["Sites are numbered by element in the order of the structure's list, and are given only where an element's atoms differ by 0.05 e or more.", "A Bader charge is not an oxidation state: in a salt it's usually smaller, and in an alloy it also counts how the atoms share the space.", "Our own script averages the atoms' charges, and gives any maximum of the density on a bond between two like atoms of a non-metal or metalloid to those atoms.", "Electrons between the atoms, as in an electride, count as an atom's unless the density has a maximum there."], "structure": {"cell": {"a": 7.768, "c": 4.665}, "sites": [["Sr", "1a", 0, 0, 0], ["Ag", "3j", 0.4882, 0.096, 0], ["Ag", "3k", 0.1404, 0.4213, 0.5], ["In", "1c", "1/3", "2/3", 0], ["In", "3k", 0.3961, 0.2668, 0.5]], "relaxed_in": "r²SCAN", "starting_structure": "a calculated one from the Alexandria database"}, "values": {"mean_charges_e": {"Sr": 1.42, "Ag": -0.37, "In": 0.19}, "charges_of_unlike_sites_e": {"In1": 0.39, "In2": 0.13}, "mean_basin_volumes_Å3": {"Sr": 21.3, "Ag": 21.7, "In": 23.1}}, "ground_state": {"method": "r²SCAN", "program": "our DFT code", "energy_above_hull_meV_per_atom": 34, "magnetic_order": "none"}, "run_times": {"this_property": ["Our DFT code, r²SCAN single point with Bader charges (11 atoms, 539 k-points): 43 s on 4 vCPUs (AMD EPYC)."]}}